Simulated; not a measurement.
{"formula": "(NH4)4HgBr6", "space_group": "P4/mnc", "property": "orbital make-up of the electronic states", "method": {"name": "r²SCAN+rVV10, with Löwdin's projections of the states", "program": "our DFT code", "known_error": "In our tests on 61 crystals, our DFT code and VASP agreed within 0.05 eV on a centre and 1 point on a share nine times in ten, but another choice of orbitals often changes a share by 10 to 60% of itself, and typically moves a centre by 0.1 eV, or by 0.3 for an early metal's d and 0.7 for a metal's p."}, "notes": ["Our DFT code projects the states on free atoms' orbitals, made orthogonal by Löwdin's method, and our own script averages over energy, so counts and shares are approximate.", "A shell's centre is the mean energy of the middle 80% of its filled states, over all its element's atoms, and its marks are the means around their 10% and 90% points. Its count includes its share of the bonds, so a formally empty shell has one too.", "What a shell has below the lowest energy that is counted, as in the 2s bands of N, O and F, is left out, so its count can be short.", "Energies are from the valence-band top, and states are counted down to −12 eV, or −17 for Hg 5d. A shell may have gaps between its marks, so its centre is a mean and needn't be a level. Weight in a distant band can pull a mark far out, and the centre too.", "The shares of the highest filled and the lowest empty state are means over any states that are degenerate with them. Those within 0.3 eV can differ, since a flatter band nearby can outweigh that state.", "These states are calculated without spin–orbit coupling, which would split Br 4p and Hg 5d.", "The remaining notes are on the crystal's structure and ground state.", "In a crystal of molecules, the gap in r²SCAN+rVV10 was typically 35 to 45% narrower than by G₀W₀ in our tests."], "caution": "Some of these results are doubtful; see the notes after them.", "structure": {"cell": {"a": 9.006, "c": 8.802}, "sites": [["N", "8g", 0.1443, 0.6443, 0.25], ["H", "16i", 0.0549, 0.6428, 0.1762], ["H", "16i", 0.142, 0.741, 0.3111], ["Hg", "2a", 0, 0, 0], ["Br", "4e", 0, 0, 0.2883], ["Br", "8h", 0.1352, 0.3246, 0]], "relaxed_in": "r²SCAN+rVV10", "starting_structure": "a calculated one from the Materials Project"}, "values": {"filled_shells": {"N 2p": {"electrons_per_atom": 4.2, "centre_eV": -7.92, "lower_mark_eV": -8.1, "upper_mark_eV": -7.2}, "H 1s": {"electrons_per_atom": 0.5, "centre_eV": -7.92, "lower_mark_eV": -8.1, "upper_mark_eV": -6.4}, "Hg 5d": {"electrons_per_atom": 9.9, "centre_eV": -5.53, "lower_mark_eV": -6.1, "upper_mark_eV": -4.7}, "Br 4p": {"electrons_per_atom": 5.6, "centre_eV": -1.04, "lower_mark_eV": -2.4, "upper_mark_eV": -0.3}}, "shares_within_0.3_eV_of_the_valence_band_top_percent": {"Br 4p": 92, "Hg 5d": 6, "the rest": 1}, "shares_within_0.3_eV_of_the_conduction_band_bottom_percent": {"Br 4p": 38, "H 1s": 2, "Hg 5d": 2, "the rest": 59}, "shares_of_the_highest_filled_state_percent": {"Br 4p": 91, "Hg 5d": 7, "the rest": 2}, "shares_of_the_lowest_empty_state_percent": {"Br 4p": 34, "H 1s": 3, "Hg 5d": 2, "the rest": 60}}, "ground_state": {"method": "r²SCAN+rVV10", "program": "our DFT code", "energy_above_hull_meV_per_atom": 3, "magnetic_order": "none"}, "notes_on_the_results": {"notes": ["The rest of the states lies in shells that aren't named, such as most elements' outer s, or in no orbital, as between the atoms. At the conduction-band bottom it is so large that the named shells are a poor description. Most metals' empty p shells aren't projected on, so their neighbours' counts and shares take in part of that weight.", "The remaining notes are on the crystal's structure and ground state.", "The crystal's relaxation began in space group Pnnm with 54 atoms in the primitive cell, and ended within 0.03 Å of the higher symmetry of space group P4/mnc."]}, "run_times": {"this_property": ["Our DFT code, r²SCAN+rVV10 single point with density of states (54 atoms, 3×3×3 k-mesh, 252-point k-mesh for the density of states): 34 s on 16 vCPUs (Intel Xeon)."]}}